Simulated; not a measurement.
{"formula": "CaAl2O(BO3)2", "space_group": "R-3c", "property": "point defect", "of": {"defect": "Al on Ca's site"}, "method": {"name": "r²SCAN supercell at one k-point, searched from several starting structures in PBEsol, relaxed in VASP, given its energies by single points in our DFT code, corrected for its size, and set against HSE06's band edges", "program": "VASP 6.6.1 for the supercells' structures, with our DFT code for their energies, our DFT code for the band edges and the permittivity, and pydefect 0.10.1 for the correction", "known_error": "This sort of defect wasn't checked systematically, but donors' levels deeper than 0.1 eV were 0.4 eV from measured ones on average, and anion vacancies' 0.6 eV; formation energies were 0.5 eV off for Schottky and Frenkel pairs, nearly all in halides, and a like calculation of neutral oxygen vacancies was 0.8 eV off. All those tests but the oxygen vacancies' had VASP's energies for the supercells, and not our DFT code's. The cells weren't relaxed again in our DFT code, which would usually change the energies only slightly. A capture's relaxation and emission peak are more sensitive to that."}, "notes": ["Charges from +1 to −1 were calculated, in a supercell of 96 atoms whose images lie 9.6 Å apart. There, at one mean-value k-point, away from Γ, VASP relaxed ten defect structures with PBEsol, and then, with r²SCAN, the best at each charge that the defect held. A relaxation stops, often at its first step in the second functional, once it is predicted to gain under 4 meV more in the first or 8 meV in the second, and that gain is counted. One that runs out of steps may have up to 50 meV left. The size correction (after Kumagai and Oba) uses a static permittivity of 4.1 to 6.3 by axis.", "The remaining notes are on the crystal's structure and ground state.", "The gap in r²SCAN is typically 20 to 30% too narrow, by our tests."], "caution": "Some of these results are doubtful; see the notes after them.", "structure": {"cell": {"a": 4.821, "c": 46.675}, "sites": [["Ca", "6b", 0, 0, 0], ["Al", "12c", 0, 0, 0.2141], ["B", "12c", 0, 0, 0.1343], ["O", "6a", 0, 0, 0.25], ["O", "36f", 0.0316, 0.4032, 0.0314]], "relaxed_in": "r²SCAN", "starting_structure": "a calculated one from the Materials Project"}, "values": {"host_band_gap_eV": 6.59, "stable_charges": [1, 0, -1], "transition_levels": [{"charges": "+1/0", "above_valence_band_eV": 5.16, "below_conduction_band_eV": 1.42}, {"charges": "0/-1", "above_valence_band_eV": 5.71, "below_conduction_band_eV": 0.88}], "formation_energy_with_fermi_level_at_valence_band_top_eV": {"+1": -0.9, "0": 4.27, "-1": 9.98}, "formation_energy_with_fermi_level_in_mid_gap_eV": 2.4, "growth_for_these_energies": {"favours_the_defect": "most", "chemical_potentials_from_elements_at_0_K_eV": {"Al": -1.76, "Ca": -2.86}, "in_equilibrium_with": ["the phases into which the crystal would decompose, in its place", "solid Al₂O₃ from the Materials Project", "solid CaB₂O₄ from the Materials Project", "solid B₆O from the Materials Project", "solid CaAlB₃O₇ from the Materials Project"]}, "opposite_growth": {"chemical_potentials_from_elements_at_0_K_eV": {"Al": -6.62, "Ca": -5.95}, "in_equilibrium_with": ["the phases into which the crystal would decompose, in its place", "O₂ gas at 1000 K and 1 bar", "solid Al₂O₃ from the Materials Project", "solid CaB₂O₄ from the Materials Project", "solid Ca₂B₂O₅ from the Materials Project"], "adds_to_formation_energy_eV": 1.77}, "unpaired_electrons": {"+1": 0, "0": 1, "-1": 0}, "capture_of_a_carrier": {"charge_before": 0, "captures": "hole", "zero_phonon_line_eV": 5.16, "relaxation_energy_eV": 2.18, "mean_phonon_energy_meV": 61, "huang_rhys_factor": null, "classical_barrier_to_nonradiative_capture_eV": 1.02, "emission_peak_if_radiative_eV": 2.98, "emission_width_at_300_K_eV": 0.94}}, "ground_state": {"method": "r²SCAN", "program": "our DFT code", "energy_above_hull_meV_per_atom": 20, "magnetic_order": "none"}, "notes_on_the_results": {"notes": ["Aligned by the mean electrostatic potential, HSE06's valence-band top lies 0.81 eV below r²SCAN's, and its conduction-band bottom 0.31 eV above r²SCAN's, whose gap is 5.47 eV with the supercell's settings. Unless it is said below, a deep level stays put while those edges move, so its depth changes by that edge's shift.", "The formation energies and levels are from single points in our DFT code with r²SCAN, at the same k-point, on the structures that VASP relaxed: the perfect cell's and the defect's at charges of +1, 0 and −1. The elements' energies are our DFT code's too, as the chemical potentials are. The structures, the spins, the orbitals that decide which states count and the relaxation that follows a capture are VASP's. So are r²SCAN's own gap and band edges above, and the energy by which the perfect crystal traps a carrier, which therefore compares only roughly with the energies here.", "At a charge of +1, it has 6 O at 2.07 Å, where Ca had 6 O at 2.38 Å. At a charge of 0, with one unpaired electron and 57% of the atoms' spin on one Al, it has 4 O at 1.94 to 2.28 Å, where Ca had 6 O at 2.38 Å (of which 2 O are now 2.86 to 2.89 Å away), and lies 0.3 Å off the site. At a charge of −1, it has 5 O at 2.23 to 2.65 Å, where Ca had 6 O at 2.38 Å (of which 1 O is now 3.03 Å away).", "These energies put the crystal 20 meV per atom above its competing phases of other formulas, which is within the functional's error, so it is taken as level with them, which narrows the chemical potentials' range or fixes them.", "At a charge of 0 the defect can capture a hole from the valence-band top, which frees 5.16 eV. The atoms then move, by 6.7 amu^½ Å in mass-weighted distance, and give 2.18 eV to phonons, so the emission peaks at 2.98 eV. Of that relaxation, 0.39 eV is the correction for the cell's size, mostly for the ions' polarisation beyond it. The motion and its forces are only those within the cell. By the forces that set off that motion, the phonons' mean energy is 61 meV, and so the Huang–Rhys factor is 36. That makes the band 0.86 eV wide at half its height in the cold, and 0.94 eV at 300 K. The two states' parabolas cross 1.0 eV up, which is the classical barrier to capture without light. Any error in HSE06's gap passes into these energies. Stiff modes rule the phonons' mean energy, and far softer ones the atoms' motion, so that Huang–Rhys factor can't be trusted. The hole is taken from its band's edge, though by this method it first traps itself in this crystal, by 1.25 eV, which would lower the zero-phonon line by as much. In our tests in GaN, this method's emission peaks were 0.15 to 0.9 eV too low.", "O₂ is taken as no richer than at 1000 K and 1 bar, and all else is at 0 K. With the Fermi level less than 0.90 eV above the valence-band top its energy is below zero, so it would form until it had pushed the Fermi level back.", "Only the nearest neighbours are listed, so longer bonds may be left out. HSE06 often makes so wide a gap too narrow, by a few tenths of an eV or, in the widest, by over 2 eV, so levels may lie further from one edge or both than is given, and one just inside the true gap may be missed. The edges' error also passes into the formation energies of charged states, and of those with a shallow or localised carrier."]}, "run_times": {"this_property": ["Our DFT code, r²SCAN single point (24 atoms, 49 k-points): 8 s on 4 vCPUs (Intel Xeon 6975P-C).", "Our DFT code, HSE06 single point (24 atoms, 16 k-points): 17 s on 16 vCPUs (AMD EPYC).", "Our DFT code, r²SCAN single point with band energies (24 atoms, 100 k-points, bands at 4 k-points): 10 s on 4 vCPUs (AMD EPYC).", "Our DFT code, r²SCAN DFPT Γ-point phonons, permittivity and Born charges with their ground state (24 atoms, 49 k-points, further k-points of its own for the field's response): 34 s on 16 vCPUs (AMD EPYC).", "pydefect, finite-size charge corrections, 11 runs: 2 to 3 s each on 4 vCPUs, summing to 29 s.", "Our DFT code, r²SCAN single point, 4 runs (96 atoms, 1 k-point): from 65 s (charged cell) to 1.9 min (spin-polarised) on 4 vCPUs (Intel Xeon), summing to 5.2 min.", "Its runs, timed or not, include those on the perfect crystal, and any on an element, but not those behind its hull of competing phases."]}}